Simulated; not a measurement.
{"formula": "La3TiSb5", "space_group": "P6_3/mcm", "property": "plasma frequency and Fermi velocity", "method": {"name": "r²SCAN+rVV10", "program": "The DFT code and BoltzTraP2 26.3.1", "known_error": "In our tests on 28 metals, its plasma frequencies missed the measured ones by 13% in the median and were mostly too high, most of all in the magnets Fe and FeSn, at 1.7 and 2.6 times the measured."}, "notes": ["BoltzTraP2 interpolated the bands from 1575 irreducible k-points. The sums over the Fermi surface are at 300 K, without spin–orbit coupling. The plasma frequency is Drude's, unscreened. All electrons are taken to have one mean free path λ, which isn't calculated. Correlations that make electrons heavier are left out."], "structure": {"cell": {"a": 9.566, "c": 6.278}, "sites": [["La", "6g", 0.3819, 0, 0.25], ["Ti", "2b", 0, 0, 0], ["Sb", "4d", "1/3", "2/3", 0], ["Sb", "6g", 0.7518, 0, 0.25]], "relaxed_in": "r²SCAN+rVV10", "starting_structure": "a calculated one from the Materials Project"}, "values": {"plasma_frequency_eV": 3.1, "rms_fermi_velocity_1e5_m_per_s": 5.37, "resistivity_times_mean_free_path_1e-16_ohm_m2": 33.2, "lowest_plasma_frequency_eV": 1.99, "highest_plasma_frequency_eV": 4.57, "resistivity_times_mean_free_path_along_best_axis_1e-16_ohm_m2": 18.4, "resistivity_times_mean_free_path_along_worst_axis_1e-16_ohm_m2": 55.7}, "ground_state": {"method": "r²SCAN+rVV10", "program": "dft", "energy_above_hull_meV_per_atom": 0, "magnetic_order": "none"}, "notes_on_the_results": {"notes": ["The plasma frequency is 1.99 eV in the ab plane and 4.57 along c, with a root mean square of 3.10. On their own k-mesh, these sums have 0.35 states per eV and atom at the Fermi level.", "The resistivity times λ is 55.7 × 10⁻¹⁶ Ω m² in the ab plane and 18.4 along c, with a harmonic mean of 33.2."]}, "run_times": {"this_property": ["r²SCAN+rVV10 single point with band energies, 12 runs (18 atoms, 112 k-points): from 15 s (bands at 25 k-points) to 2.0 min (bands at 788 k-points) on 16 vCPUs (AMD EPYC), summing to 11 min.", "BoltzTraP2, band interpolation and Boltzmann transport, 6 runs (18 atoms): from 3 s (6 bands, 25 irreducible k-points) to 23 s (8 bands, 1,575 irreducible k-points) on 4 vCPUs (AMD EPYC), summing to 43 s.", "Together these used 3.1 vCPU-hours."]}}